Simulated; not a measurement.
{"formula": "Rb3Pr2HoTe6", "space_group": "C2/m", "property": "Bader charges", "method": {"name": "r²SCAN+rVV10, with Bader's analysis of the density", "program": "our DFT code", "known_error": "In our tests on ten compounds of lanthanides with 4f in the core, our DFT code's charge on the lanthanide was 0.03 to 0.08 e higher than VASP's, and no other element's differed by more."}, "notes": ["A Bader charge is not an oxidation state: in a salt it's usually smaller, and in an alloy it also counts how the atoms share the space.", "Our own script averages the atoms' charges, and gives any maximum of the density on a bond between two like atoms of a non-metal or metalloid to those atoms.", "The values leave out spin–orbit coupling.", "The remaining notes are on the crystal's structure and ground state.", "Pr and Ho are calculated as trivalent, with their 4f electrons held in the core, so those moments and levels are left out. Their PAW files are pslibrary's, regenerated with an added f projector that was set by agreement with VASP.", "The ground state leaves out spin–orbit coupling, which may narrow its gap.", "The gap in r²SCAN+rVV10 is typically 20 to 30% too narrow, by our tests."], "values": {"mean_charges_e": {"Rb": 0.78, "Pr": 1.79, "Ho": 1.81, "Te": -1.29}, "mean_basin_volumes_Å3": {"Rb": 29.8, "Pr": 22.4, "Ho": 17.8, "Te": 51.4}}, "structure": {"cell": {"a": 7.935, "b": 13.746, "c": 8.851, "beta": 107.41}, "sites": [["Rb", "2a", 0, 0, 0], ["Rb", "4g", 0, 0.3299, 0], ["Pr", "4h", 0, 0.1662, 0.5], ["Ho", "2d", 0, 0.5, 0.5], ["Te", "4i", 0.2466, 0, 0.7075], ["Te", "8j", 0.23, 0.3385, 0.706]], "relaxed_in": "r²SCAN+rVV10", "starting_structure": "a calculated one from the Alexandria database"}, "ground_state": {"method": "r²SCAN+rVV10", "program": "our DFT code", "energy_above_hull_meV_per_atom": 4, "magnetic_order_without_4f_moments": "none"}, "run_times": {"this_property": ["Our DFT code, r²SCAN+rVV10 single point with Bader charges (12 atoms, 100 k-points): 20 s on 16 vCPUs (Intel Xeon)."]}}